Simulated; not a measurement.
{"subject": "A step of wet etching: the Ge–Cl bond of Ge(OH)₃–Cl, attacked in water by HF₂⁻, with 3 further water molecules", "context": "The molecule can be a dissolved product of etching. The etchant is met in buffered and dilute HF. Clusters and etchants are crossed systematically, so this needn't be a workable etch, and one step's rate isn't a film's etch rate.", "cluster_smiles": "[OH][Ge:1]([OH])([OH])[Cl:2]", "etchant_smiles": "[F-:3].F", "numbered_atoms": "1 is the centre, 2 leaves it, and 3 or an atom like it attacks. Protons on N, O, S and halogens are free to move, so the names are of the starting forms.", "total_charge": -1, "method": {"search": "A learned potential (OrbMol-v2), with a correction for the solvent that we fitted to DFT, searched at random for the complexes, intermediates and saddles, with protons passing directly or by way of the other molecules. It kept only paths on which the named etchant breaks the named bond, though a water may bind the centre too, and which leave the cluster's other bonds whole. So an attack by another of the molecules, on another bond or on a capping group may be faster. Most of that search ran on a quicker network that we taught to copy the potential, which then refined the lowest. All structures are closed shells, so no path by way of radicals, or of the solid's own electrons and holes, was searched.", "structures_and_vibrations": "B3LYP-D4 in PySCF, in a C-PCM continuum of water with SMD's radii (but at least 2 Å for metals), then converged the lowest candidates, followed each saddle downhill to both its ends by relaxations in short steps, and gave the vibrations, by differences of its forces. Its basis is def2-SVP on H to F, and def2-TZVP on heavier atoms without the main groups' f functions, with diffuse functions on N, chalcogens and halogens. Every structure, vibration and energy here is from DFT or beyond. ", "energies": "Final energies are single points by PySCF, in the def2-TZVPD basis with density fitting, in SMD's continuum of water at 25 °C, with SMD18's radii for Br and I and at least 2 Å for each metal. Elements past Kr have def2's scalar-relativistic core potentials, and there is no other relativity, no spin–orbit coupling and no counterpoise correction. The second continuum is C-PCM, with 1.2 times the van der Waals radii (1.32 Å for H, and at least 2.4 Å for metals) and no surface tensions. The values in a vacuum are on the same structures. There most ions with two or more negative charges don't bind their last electrons, which only the basis holds in. CCSD(T) is a composite estimate of its basis limit in a vacuum, with ωB97M-V's solvation energy added: Hartree–Fock in quadruple zeta, MP2's correlation extrapolated from triple and quadruple zeta (both by PySCF), and Psi4's DLPNO-CCSD(T) less its local MP2 in triple zeta, with its normal cut-offs, but for a tight one on pairs and looser ones on triples. The bases are jun-cc-pV(n+d)Z for H, B to F and Al to Cl, cc-pwCVnZ for the d block, and aug-cc-pwCVnZ less its highest diffuse shell for the heavier p block, with core potentials from Cu on. The d block's outer cores and the heavier p block's d shells are correlated, and other cores are frozen. On 14 small reactions of ours, the local approximation was 0.014 eV (0.6% of their mean size) from canonical CCSD(T) on average, and at most 0.04 eV (3%), and bound every complex a little too weakly.", "charges_and_bond_orders": "Charges, Wiberg's bond orders (both in intrinsic atomic orbitals) and frontier levels are ωB97M-V's in SMD. Atoms are numbered by their lines in that point's own structure, and angles are in degrees.", "free_energies": "A free energy adds to each method's energy the zero-point and thermal terms of a rigid rotor and harmonic oscillator, with Grimme's free-rotor entropy for soft modes, at 1 mol/L. Each state is the lowest arrangement that was found for it, with no symmetry number or entropy of conformers, so values are for one bond. Changes of conformer and of hydrogen bonds, the moves of protons away from an intermediate's centre or within the reactants' and products' complexes, and a metal's uptake of water are all taken to be fast.", "barriers_and_rates": "The barrier is the largest rise in free energy along the path, from the separate reactants, their complex, or any intermediate that is reached before that rise's top. B3LYP-D4, with estimated thermal terms, judges which minima off the path are so reached. But where such a minimum seemed deep enough to raise the barrier, and its way in lay within about 30 kJ/mol of that top, ωB97M-V at 25 °C settles it for all methods. Every method's barrier is along the path that is lowest by ωB97M-V, which needn't be its own lowest. Rates are Eyring's, with no tunnelling or recrossing. The continuum is that of pure water at 25 °C at every temperature, which is a rough stand-in for a hot or concentrated bath, and its own entropy is counted in the energy. Bringing molecules together costs a gas's entropy here, so a barrier from the separate reactants probably grows too fast with temperature, by roughly 15 kJ/mol in 100 K, and these rates give no reliable activation energy."}, "known_errors": "These calculations missed their check against measurements, in every method. On 31 measured rates of molecules in water, ωB97M-V's barriers are 13 kJ/mol (17%) off on average, which is over a hundredfold in rate. It orders 49 of 53 clearly different pairs of molecules' rates rightly, but its differences are about as far off as the measured ones are large. Against 19 etch rates of Si, Ge and their compounds, each taken as one site's barrier, it's 27 kJ/mol (30%) off, and orders only 16 of 21 clear pairs rightly, so it doesn't predict selectivities. Its 22 activation energies are 30 kJ/mol (51%) too low on average. No molecule tested an oxidation, fluoride's attack on Si, or any bond of Si or Ge but Si–O, and nothing tested HfO₂, ZrO₂, a low-k film or any III–V compound but AlN. In our own tests, three new searches in place of the one, with an earlier and less thorough way of following them up, moved 102 barriers by 4 kJ/mol (6%) on average, 13 of them by over 10, and by at most 26. Converging and vibrating the structures again in a triple-zeta basis on every atom moved 21 smaller cases' barriers by 1.2 kJ/mol (1.4%) on average, and by at most 4. The forces leave out the grid's response. Adding it, on a finer grid, moved 34 structures' free energies by 0.3 kJ/mol on average (0.4% of a typical barrier), and by at most 3.", "separate_reactants": {"about": "The zero of every level is the cluster alone at 1 mol/L, and the etchant together with its waters at 1 mol/L, each in the continuum. The etchant's waters are arranged as in a further search, for forms with fewer hydrogen bonds, whose softer vibrations lower the free energy. ", "cluster": {"centre": "Ge2", "centre's_charge": 1.64, "centre's_neighbours": [{"atoms": "Ge2–Cl5", "group": "Cl, which leaves", "length_ang": 2.171, "bond_order": 0.84, "charge": -0.35, "hydrogen_bonds_accepted": 0}, {"atoms": "Ge2–O1", "group": "OH", "length_ang": 1.762, "bond_order": 0.8, "charge": -0.85, "hydrogen_bonds_accepted": 0, "angle_from_the_leaving_atom": 112}, {"atoms": "Ge2–O3", "group": "OH", "length_ang": 1.767, "bond_order": 0.79, "charge": -0.86, "hydrogen_bonds_accepted": 0, "angle_from_the_leaving_atom": 110}, {"atoms": "Ge2–O4", "group": "OH", "length_ang": 1.772, "bond_order": 0.78, "charge": -0.86, "hydrogen_bonds_accepted": 0, "angle_from_the_leaving_atom": 109}], "highest_filled_eV": -11.541, "lowest_empty_eV": 0.35}, "etchant_with_its_waters": {"molecules": "HF₂⁻ + 3 H₂O", "highest_filled_eV": -11.33, "imaginary_modes_counted_as_real_per_cm": ["52i"]}}, "mechanism": "associative: the centre takes a new group, and the bond breaks afterwards", "lowest_path_found": [{"point": "the reactants' complex", "molecules": "GeH₃O₃Cl + HF₂⁻ + 3 H₂O", "free_energy_at_25_C_kJ_per_mol": {"ωB97M-V": 14.5, "PBE0-D3(BJ)": 10.0, "r²SCAN-D4": 1.2, "LC-ωPBE-D3(BJ)": 21.2, "ωB97M-V in C-PCM": 6.8}, "energy_without_thermal_terms_by_ωB97M-V_kJ_per_mol": -67.8, "centre": "Ge2", "centre's_charge": 1.61, "centre's_neighbours": [{"atoms": "Ge2–Cl5", "group": "Cl, which leaves", "length_ang": 2.164, "bond_order": 0.86, "charge": -0.35, "hydrogen_bonds_accepted": 0}, {"atoms": "Ge2–O1", "group": "OH", "length_ang": 1.77, "bond_order": 0.79, "charge": -0.89, "hydrogen_bonds_accepted": 0, "angle_from_the_leaving_atom": 105}, {"atoms": "Ge2–O3", "group": "OH", "length_ang": 1.772, "bond_order": 0.77, "charge": -0.86, "hydrogen_bonds_accepted": 1, "angle_from_the_leaving_atom": 110}, {"atoms": "Ge2–O4", "group": "OH", "length_ang": 1.766, "bond_order": 0.8, "charge": -0.89, "hydrogen_bonds_accepted": 0, "angle_from_the_leaving_atom": 106}]}, {"point": "saddle 1", "what": "Between the two ends of its descents, Ge2–F6 forms and H14 moves from F6 to F7.", "unstable_mode_per_cm": "128i", "that_mode_mostly_changes": ["Ge2–F6"], "free_energy_at_25_C_kJ_per_mol": {"ωB97M-V": 25.3, "PBE0-D3(BJ)": 28.8, "r²SCAN-D4": 15.4, "LC-ωPBE-D3(BJ)": 36.5, "ωB97M-V in C-PCM": 14.2}, "energy_without_thermal_terms_by_ωB97M-V_kJ_per_mol": -53.5, "centre": "Ge2", "centre's_charge": 1.6, "centre's_neighbours": [{"atoms": "Ge2–Cl5", "group": "Cl, which leaves", "length_ang": 2.218, "bond_order": 0.76, "charge": -0.42, "hydrogen_bonds_accepted": 0}, {"atoms": "Ge2–O1", "group": "OH", "length_ang": 1.769, "bond_order": 0.79, "charge": -0.89, "hydrogen_bonds_accepted": 0, "angle_from_the_leaving_atom": 101}, {"atoms": "Ge2–O3", "group": "OH", "length_ang": 1.783, "bond_order": 0.77, "charge": -0.87, "hydrogen_bonds_accepted": 0, "angle_from_the_leaving_atom": 97}, {"atoms": "Ge2–O4", "group": "OH", "length_ang": 1.778, "bond_order": 0.77, "charge": -0.85, "hydrogen_bonds_accepted": 1, "angle_from_the_leaving_atom": 98}, {"atoms": "Ge2–F6", "group": "F", "length_ang": 2.379, "bond_order": 0.16, "charge": -0.6, "hydrogen_bonds_accepted": 1, "angle_from_the_leaving_atom": 173}], "other_changing_bonds": [{"atoms": "F6–H14", "length_ang": 1.176, "bond_order": 0.38}, {"atoms": "F7–H14", "length_ang": 1.11, "bond_order": 0.44}]}, {"point": "intermediate 1", "what": "an adduct", "molecules": "GeH₃O₃ClF⁻ + HF + 3 H₂O", "free_energy_at_25_C_kJ_per_mol": {"ωB97M-V": -0.2, "PBE0-D3(BJ)": 0.8, "r²SCAN-D4": -10.7, "LC-ωPBE-D3(BJ)": 9.5, "ωB97M-V in C-PCM": -13.7}, "energy_without_thermal_terms_by_ωB97M-V_kJ_per_mol": -81.7, "centre": "Ge2", "centre's_charge": 1.66, "centre's_neighbours": [{"atoms": "Ge2–Cl5", "group": "Cl, which leaves", "length_ang": 2.394, "bond_order": 0.55, "charge": -0.55, "hydrogen_bonds_accepted": 0}, {"atoms": "Ge2–O1", "group": "OH", "length_ang": 1.807, "bond_order": 0.7, "charge": -0.83, "hydrogen_bonds_accepted": 1, "angle_from_the_leaving_atom": 91}, {"atoms": "Ge2–O3", "group": "OH", "length_ang": 1.804, "bond_order": 0.71, "charge": -0.84, "hydrogen_bonds_accepted": 1, "angle_from_the_leaving_atom": 91}, {"atoms": "Ge2–O4", "group": "OH", "length_ang": 1.792, "bond_order": 0.75, "charge": -0.87, "hydrogen_bonds_accepted": 0, "angle_from_the_leaving_atom": 91}, {"atoms": "Ge2–F6", "group": "F", "length_ang": 1.837, "bond_order": 0.49, "charge": -0.61, "hydrogen_bonds_accepted": 1, "angle_from_the_leaving_atom": 179}]}, {"point": "saddle 2", "what": "Between the two ends of its descents, Ge2–Cl5 breaks.", "unstable_mode_per_cm": "53i", "that_mode_mostly_changes": ["Ge2–Cl5"], "free_energy_at_25_C_kJ_per_mol": {"ωB97M-V": 9.7, "PBE0-D3(BJ)": 9.2, "r²SCAN-D4": -1.4, "LC-ωPBE-D3(BJ)": 21.2, "ωB97M-V in C-PCM": -8.9}, "energy_without_thermal_terms_by_ωB97M-V_kJ_per_mol": -76.6, "centre": "Ge2", "centre's_charge": 1.77, "centre's_neighbours": [{"atoms": "Ge2–Cl5", "group": "Cl, which leaves", "length_ang": 2.955, "bond_order": 0.19, "charge": -0.74, "hydrogen_bonds_accepted": 1}, {"atoms": "Ge2–O1", "group": "OH", "length_ang": 1.785, "bond_order": 0.74, "charge": -0.84, "hydrogen_bonds_accepted": 1, "angle_from_the_leaving_atom": 78}, {"atoms": "Ge2–O3", "group": "OH", "length_ang": 1.771, "bond_order": 0.79, "charge": -0.86, "hydrogen_bonds_accepted": 0, "angle_from_the_leaving_atom": 78}, {"atoms": "Ge2–O4", "group": "OH", "length_ang": 1.767, "bond_order": 0.79, "charge": -0.85, "hydrogen_bonds_accepted": 1, "angle_from_the_leaving_atom": 90}, {"atoms": "Ge2–F6", "group": "F", "length_ang": 1.774, "bond_order": 0.59, "charge": -0.6, "hydrogen_bonds_accepted": 0, "angle_from_the_leaving_atom": 171}]}, {"point": "the products' complex", "molecules": "GeH₄O₃F₂ + Cl⁻ + 3 H₂O", "free_energy_at_25_C_kJ_per_mol": {"ωB97M-V": -14.6, "PBE0-D3(BJ)": -9.7, "r²SCAN-D4": -25.8, "LC-ωPBE-D3(BJ)": -1.7, "ωB97M-V in C-PCM": -29.7}, "energy_without_thermal_terms_by_ωB97M-V_kJ_per_mol": -106.0, "centre": "Ge2", "centre's_charge": 1.83, "centre's_neighbours": [{"atoms": "Ge2–Cl5", "group": "Cl, which leaves", "length_ang": 4.432, "bond_order": 0, "charge": -0.78, "hydrogen_bonds_accepted": 3}, {"atoms": "Ge2–O1", "group": "OH", "length_ang": 1.796, "bond_order": 0.72, "charge": -0.84, "hydrogen_bonds_accepted": 1}, {"atoms": "Ge2–O3", "group": "OH", "length_ang": 1.773, "bond_order": 0.79, "charge": -0.88, "hydrogen_bonds_accepted": 0}, {"atoms": "Ge2–O4", "group": "OH₂", "length_ang": 1.977, "bond_order": 0.44, "charge": -0.71, "hydrogen_bonds_accepted": 0}, {"atoms": "Ge2–F6", "group": "F", "length_ang": 1.826, "bond_order": 0.53, "charge": -0.63, "hydrogen_bonds_accepted": 0}, {"atoms": "Ge2–F7", "group": "F", "length_ang": 1.781, "bond_order": 0.59, "charge": -0.59, "hydrogen_bonds_accepted": 0}]}], "barrier": {"at_25_C_kJ_per_mol": {"ωB97M-V": 25.3, "PBE0-D3(BJ)": 28.8, "r²SCAN-D4": 15.4, "LC-ωPBE-D3(BJ)": 36.5, "ωB97M-V in C-PCM": 14.2}, "range_over_the_methods_kJ_per_mol": 22.3, "that_range_as_percent_of_ωB97M-V's_barrier": 88, "by_ωB97M-V_it_runs": "from the separate reactants to saddle 1", "its_parts_by_ωB97M-V_kJ_per_mol": {"energy_in_a_vacuum": -131.6, "the_continuum": 78.0, "zero_point_energy": 12.9, "thermal_enthalpy": -8.1, "minus_T_times_entropy": 73.9}, "the_same_rise_by_the_structures'_B3LYP-D4_kJ_per_mol": 30.9}, "rates": [{"celsius": 25, "barrier_by_ωB97M-V_kJ_per_mol": 25.3, "log10_of_the_rate_per_second_with_1_mol_per_L_of_etchant": {"ωB97M-V": 8.4, "PBE0-D3(BJ)": 7.7, "r²SCAN-D4": 10.1, "LC-ωPBE-D3(BJ)": 6.4, "ωB97M-V in C-PCM": 10.3}, "log10_of_the_dilute_rate_constant_from_the_separate_reactants_by_ωB97M-V_L_per_mol_s": 8.4}, {"celsius": 80, "barrier_by_ωB97M-V_kJ_per_mol": 38.2, "log10_of_the_rate_per_second_with_1_mol_per_L_of_etchant": {"ωB97M-V": 7.2, "PBE0-D3(BJ)": 6.7, "r²SCAN-D4": 8.7, "LC-ωPBE-D3(BJ)": 5.6, "ωB97M-V in C-PCM": 8.9}}], "net_reaction": {"about": "That bond's reaction with the neutral reagent, between separate molecules in the continuum with no explicit water, each at 1 mol/L but for water, which is pure. Against eight measured equilibria, ωB97M-V's net reactions are 28 kJ/mol (109%) too favourable for the four in which HF replaces a borate's OH, and 6 (47%) off on average for the rest. Against the NBS tables (Wagman et al., J. Phys. Chem. Ref. Data 11, Suppl. 2, 1982), ωB97M-V in SMD hydrates a lone HF 14 kJ/mol (43%) too weakly, and a water 4 kJ/mol (16%) too strongly, which by itself makes the side with HF too high.", "smiles": "F + [OH][Ge]([OH])([OH])[Cl] >> Cl + [OH][Ge]([OH])([OH])[F]", "free_energy_at_25_C_kJ_per_mol": {"ωB97M-V": 4.4, "PBE0-D3(BJ)": 10.8, "r²SCAN-D4": 3.9, "LC-ωPBE-D3(BJ)": 3.2, "CCSD(T)": 6.5, "ωB97M-V in C-PCM": 2.9}, "energy_without_thermal_terms_by_ωB97M-V_kJ_per_mol": 11.5}, "starts_in_the_search": 9776, "series": ["Ge(OH)₃ bound to a bridge or a halogen, in which what changes is the group that leaves", "Ge(OH)₃–Cl with each etchant"], "structures_ang": {"the separate cluster": ["O 0.590 1.147 -1.328", "Ge 0.147 0.067 -0.007", "O 0.781 -1.487 -0.559", "O -1.613 0.130 0.190", "Cl 1.104 0.650 1.852", "H 0.267 2.055 -1.202", "H 0.659 -2.202 0.088", "H -1.935 -0.360 0.966"], "the reactants' complex": ["O 1.612 1.574 -0.254", "Ge 0.060 1.982 0.490", "O -0.529 0.710 1.575", "O -1.212 2.400 -0.662", "Cl 0.428 3.786 1.626", "F 1.296 -0.559 -1.824", "F 0.851 -2.263 -0.363", "O 1.347 -1.139 2.060", "O -1.775 -1.383 0.086", "O -1.363 0.177 -2.200", "H 1.530 0.789 -0.855", "H 0.198 0.074 1.841", "H -1.337 1.636 -1.295", "H 1.083 -1.440 -1.093", "H 1.106 -1.756 2.767", "H 1.220 -1.642 1.223", "H -0.934 -1.863 -0.056", "H -1.503 -0.635 0.658", "H -1.672 -0.414 -1.474", "H -0.407 -0.035 -2.253"], "saddle 1": ["O -0.190 1.577 -1.577", "Ge 0.596 1.769 -0.004", "O 2.272 2.374 -0.021", "O 0.057 0.711 1.319", "Cl -0.343 3.644 0.720", "F 1.867 -0.119 -0.697", "F 0.858 -2.120 -1.141", "O 0.545 -1.955 1.576", "O -2.539 -0.231 0.855", "O -1.504 -0.791 -1.673", "H -0.657 0.697 -1.655", "H 2.849 1.654 -0.330", "H 0.393 -0.223 1.320", "H 1.365 -1.150 -0.953", "H 1.386 -2.193 1.996", "H 0.639 -2.247 0.645", "H -3.187 0.488 0.811", "H -1.695 0.202 1.113", "H -1.952 -0.683 -0.802", "H -0.760 -1.404 -1.502"], "intermediate 1": ["O -1.386 0.731 -0.198", "Ge -0.513 0.952 1.368", "O 1.261 1.284 1.341", "O -1.379 0.753 2.925", "Cl -0.986 3.299 1.335", "F -0.131 -0.844 1.372", "F -0.308 -2.586 -2.485", "O 0.239 -0.289 -2.141", "O 2.534 -0.002 -0.749", "O -1.331 -2.983 0.094", "H -1.766 1.574 -0.495", "H 1.428 2.241 1.337", "H -1.734 1.605 3.225", "H -0.056 -1.578 -2.338", "H -0.401 0.084 -1.483", "H 1.126 -0.204 -1.694", "H 2.160 0.492 0.020", "H 3.170 0.606 -1.157", "H -0.928 -2.216 0.546", "H -1.000 -2.918 -0.823"], "saddle 2": ["O 0.198 1.278 1.403", "Ge -1.324 0.395 1.101", "O -2.873 1.144 1.520", "O -1.302 -0.772 -0.225", "Cl -1.484 2.611 -0.846", "F -1.230 -0.732 2.468", "F 2.472 0.212 -1.785", "O 0.735 -2.620 0.285", "O 2.252 -0.394 0.520", "O -0.207 0.249 -2.446", "H 0.211 2.057 0.813", "H -3.043 1.863 0.882", "H -0.904 -0.418 -1.075", "H 0.761 0.251 -2.287", "H 1.763 -1.262 0.509", "H -0.082 -2.097 0.121", "H 2.394 -0.047 -0.776", "H 1.608 0.245 0.907", "H 0.560 -3.113 1.101", "H -0.504 1.149 -2.188"], "the products' complex": ["O 0.029 1.932 -1.265", "Ge 0.457 0.224 -1.619", "O 1.636 -0.689 -0.660", "O -1.108 -0.265 -0.513", "Cl 0.986 -2.182 2.066", "F 1.740 0.710 -2.823", "F -0.400 -0.648 -2.914", "O -0.860 0.374 1.982", "O -1.225 -2.851 -0.051", "O 0.570 2.631 1.383", "H -1.222 -1.266 -0.443", "H 1.296 -1.104 0.168", "H -1.055 0.052 0.459", "H 0.584 2.523 -1.800", "H -0.235 -0.356 2.196", "H -0.310 1.194 1.924", "H -0.515 -2.814 0.636", "H -0.857 -3.398 -0.763", "H 0.377 2.480 0.429", "H 0.111 3.454 1.608"]}, "run_times": ["search by a learned potential (OrbMol-v2) plus a model of solvation, 2 runs (12 to 20 atoms): 333 to 1,478 s each on 16 vCPUs (AMD EPYC).", "convergence of saddles, with the descents to their ends, by B3LYP-D4 in C-PCM water, in PySCF, 2 runs (20 atoms): 358 to 367 s each on 8 vCPUs (AMD EPYC).", "relaxation of the lowest candidates by B3LYP-D4 in C-PCM water, in PySCF, 3 runs (20 atoms): 259 to 326 s each on 8 vCPUs (AMD EPYC).", "vibrations by B3LYP-D4 in C-PCM water, in PySCF, 5 runs (20 atoms): 386 to 471 s each on 16 vCPUs (AMD EPYC).", "search by a learned potential (OrbMol-v2) plus a model of solvation, 4 runs (2 to 8 atoms): 9 to 186 s each on 4 vCPUs (AMD EPYC).", "relaxation of the lowest candidates by B3LYP-D4 in C-PCM water, in PySCF, 5 runs (2 to 12 atoms): 12 to 105 s each on 4 vCPUs (AMD EPYC).", "vibrations by B3LYP-D4 in C-PCM water, in PySCF, 5 runs (2 to 12 atoms): 7 to 189 s each on 4 vCPUs (AMD EPYC).", "def2-TZVPD single points in PySCF, in four functionals in SMD water, and in ωB97M-V also in C-PCM and a vacuum, 10 runs (2 to 20 atoms): 9 to 746 s each on 4 vCPUs (AMD EPYC, Intel Xeon)."]}